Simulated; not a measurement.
{"formula": "CdCr2Se4", "space_group": "Fd-3m", "property": "the elastic constants, and the bulk, shear and Young's moduli", "method": {"name": "small strains, starting from the crystal as relaxed in AM05", "program": "VASP 6.6.1", "run_in": "AM05", "as_run": ["VASP strained the relaxed crystal, in AM05."], "in_general": "The cell is strained slightly along each independent direction, its atoms are relaxed, and the elastic constants are read from the stresses, in the ground state's own method and magnetic order. The moduli are Hill's means for a dense polycrystal at 0 K. They say how a perfect crystal gives at first, and nothing of when it yields or breaks. Our DFT code, VASP or ABINIT gives the forces and stresses, and our own scripts fit the constants to them. Outside our DFT code they also relax the atoms, and they correct VASP's stress for its cutoff."}, "notes": ["VASP strained the relaxed crystal, in AM05."], "values": {"bulk_modulus_in_GPa": 72, "shear_modulus_in_GPa": 26, "Young's_modulus_in_GPa": 70}, "structure": {"origin_choice": 2, "cell": {"a": 10.701}, "sites": [["Cd", "8a", 0.125, 0.125, 0.125], ["Cr", "16d", 0.5, 0.5, 0.5], ["Se", "32e", 0.2656, 0.2656, 0.2656]], "relaxed_in": "AM05", "starting_structure": "a measured one from the Crystallography Open Database"}, "notes_on_the_results": {"notes": ["Elastic constants in GPa (atoms relaxed under strains of about 1%): C₁₁ = 95.7, C₁₂ = 60.1, C₄₄ = 33.5.", "A polycrystal, by Hill's mean: bulk modulus 72.0 GPa, shear modulus 26.0 GPa, Young's modulus 69.6 GPa, Poisson's ratio 0.34."]}, "run_times": {"this_calculation": ["The learned potential PET-OMat, finite-difference Hessian to precondition DFT's relaxation, 3 runs (14 atoms): 11 to 13 s each on 4 vCPUs (AMD EPYC), summing to 36 s.", "VASP, AM05 relaxation in a fixed cell for the elastic constants, 3 runs (14 atoms, 8×8×8 k-mesh, spin-polarised): from 6.9 min (2 steps) to 32 min (3 steps) on 16 vCPUs (Intel Xeon), summing to 69 min.", "Together these used 18 vCPU-hours."]}}